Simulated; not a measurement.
{"material": "amorphous Al₆₅Si₃₅ oxynitride with 37% N", "nominal_atomic_percent": {"Al": 26.93, "N": 21.67, "O": 36.9, "Si": 14.5}, "how_its_cells_were_made": "The learned potential PET-MAD-S 1.6 cooled 6 melts of about 99 atoms (starting temperature 3700 to 4300 K) at 82 to 94 K/ps, with its pressure corrected to DFT's, to 45% of their starting temperature, and then to 300 K in a few ps. VASP, in r²SCAN+rVV10 without spin, then relaxed each glass's atoms and volume at 0 K. Springs kept the hot anions from pairing. So fast a quench leaves more disorder than a real glass has, and the composition may really crystallise or unmix.", "cell": "Number 3 of 6. One cell's values scatter about the glass's.", "atoms_in_the_cell": {"Al": 27, "N": 21, "O": 37, "Si": 14}, "structure": {"method": "A learned potential's quench, last relaxed in r²SCAN+rVV10 by our DFT code.", "cubic_cell_side_angstrom": 10.339, "positions_angstrom": {"Al": [[0.85, 8.71, 5.46], [8.98, 4.61, 2.53], [5.44, 2.75, 8.49], [3.8, 7.28, 9.26], [9.7, 6.04, 5.15], [4.68, 5.74, 7.33], [10.29, 2.35, 0.87], [7.56, 2.49, 4.46], [7.08, 1.42, 0.91], [1.75, 6.17, 7.22], [2.18, 1.24, 4.84], [6.3, 0.03, 3.32], [1.69, 4.82, 1.91], [6.91, 0.03, 8.36], [3.31, 8.65, 1.26], [9.67, 0.03, 7.81], [7.69, 6.62, 1.55], [3.23, 9.02, 6.83], [5.04, 1.21, 5.95], [4.48, 2.29, 3.4], [6.03, 8.97, 0.71], [8.62, 8.78, 5.03], [2.93, 3.94, 9.63], [3.29, 5.44, 4.3], [4.46, 1.17, 0.31], [0.24, 7.67, 2.78], [2.22, 9.92, 9.38]], "N": [[3.54, 2.24, 5.54], [5.91, 1.53, 4.35], [0.17, 3.69, 2.1], [0.3, 0.8, 1.86], [5.23, 9.05, 2.5], [8.7, 6.93, 8.42], [6.08, 0.29, 10.11], [6.78, 8.74, 7.25], [0.92, 5.88, 9.02], [7.46, 7.97, 0.46], [6.2, 6.33, 2.63], [0.89, 0.55, 8.57], [3.14, 5.27, 6.18], [8.3, 7.08, 5.62], [2.0, 4.51, 3.66], [2.96, 0.18, 0.69], [9.68, 9.14, 3.56], [8.53, 2.38, 0.41], [2.3, 8.09, 9.98], [8.82, 4.12, 8.52], [7.41, 3.8, 3.14]], "O": [[8.82, 1.38, 4.01], [4.65, 9.79, 5.85], [2.36, 3.23, 7.85], [3.65, 6.85, 3.29], [1.91, 8.97, 2.42], [9.69, 4.49, 4.33], [4.05, 2.5, 9.55], [2.97, 4.38, 0.92], [7.71, 0.25, 2.15], [0.65, 7.16, 4.5], [1.16, 6.51, 1.52], [0.81, 2.22, 4.61], [2.88, 1.18, 3.15], [5.38, 7.52, 4.95], [1.75, 7.89, 6.79], [1.1, 2.87, 9.86], [10.06, 7.98, 0.16], [9.11, 6.46, 2.63], [4.71, 4.19, 3.7], [5.82, 1.31, 7.52], [2.11, 9.94, 5.46], [6.46, 3.51, 9.63], [3.47, 10.0, 8.22], [7.89, 3.16, 6.05], [0.1, 5.54, 6.73], [4.13, 7.51, 7.53], [4.85, 3.82, 7.24], [7.01, 9.46, 4.71], [8.35, 1.28, 7.8], [9.75, 9.47, 6.27], [4.68, 7.92, 0.27], [6.38, 6.0, 7.3], [5.32, 1.83, 1.78], [0.05, 2.6, 7.15], [8.58, 9.58, 8.98], [3.76, 5.49, 8.93], [8.18, 5.05, 0.76]], "Si": [[9.32, 0.32, 2.9], [1.91, 0.28, 2.05], [8.78, 2.83, 7.32], [1.08, 2.2, 8.36], [8.65, 8.1, 9.67], [6.12, 4.78, 3.14], [3.36, 3.57, 6.55], [8.0, 3.8, 10.01], [9.73, 5.57, 8.27], [1.03, 7.04, 10.27], [7.53, 7.13, 7.14], [0.65, 3.58, 3.8], [5.13, 7.51, 3.3], [5.94, 8.78, 5.8]]}}, "density": {"method": "The volume that VASP's r²SCAN+rVV10 gave after the learned potential's quench.", "known_error": "It was 4% from the measured density (root mean square) in 45 oxide glasses and dense films.", "g_per_cm3": 3.02}, "thermal_conductivity": {"method": "Calculated by the harmonic theory of Allen and Feldman, in r²SCAN+rVV10 without spin, by our plane-wave PAW DFT code. That relaxed the cell's atoms again at its volume, to 0.003 eV/Å, and found its force constants by perturbation theory, at 500 eV and Γ. They were interpolated to 4×4×4 wavevectors, with the long-ranged forces of the Born charges. A mode's diffusivity sums its couplings to the others by the heat flux, and we gave that sum's delta function a Gaussian's standard deviation of 1.6 meV, which is four spacings of the lower half of the modes. The modes have Bose–Einstein statistics, and the structure is frozen at every temperature. Anharmonicity, the long free paths of sound waves, any electrons' heat and a film's interfaces are left out.", "known_error": "It usually reads low, and it failed its check on films. For about 55 bulk oxide glasses at room temperature, it gave a median 0.8 of the measured value, and 0.65 to 1.1 for eight in ten. About a quarter of those were measured as diffusivities, which we multiplied by our own heat capacities. For 19 oxide and nitride films the median was 0.8 too, but that range was 0.5 to 1.6, and it predicted the changes between one laboratory's films no better than assuming none. In–Zn and In–Ga–Zn oxides read 0.45 to 0.75, and no oxide of Hf or Zr could be checked. Other temperatures are nearly unchecked, and the cold values can be much lower still, as Si₃N₄'s was at 100 K.", "cautions": ["Some of these results are doubtful; see the notes after them."], "at_300_k_w_per_m_k": 1.35, "along_x_y_and_z_at_300_k_w_per_m_k": [1.42, 1.34, 1.3], "by_temperature_w_per_m_k": {"100 K": 0.538, "150 K": 0.842, "200 K": 1.07, "250 K": 1.23, "300 K": 1.35, "400 K": 1.51, "500 K": 1.6, "600 K": 1.66}, "notes_on_the_results": {"cautions": ["In this cell, halving or doubling the Gaussian changes the value at 100 K by 11%."]}}, "dielectric_response": {"method": "Perturbation theory in r²SCAN+rVV10 by our DFT code, on a shifted 2×2×2 mesh, with the ions' part from the harmonic modes at Γ. One soft mode can dominate that part in a cell.", "known_error": "These weren't themselves checked against measurements. In 356 oxide cells both constants were a median 2% above those of a method in VASP, whose static constant erred by about 25% against measured oxides. That one was 1.6 to 1.8 times too high for five of nine films with much La or Zr, and only 0.4 to 0.6 of the four highest measured constants, those of Nb₂O₅, SrTa₂O₆, LaLuO₃ and a bismuth borate.", "electronic_dielectric_constant": 3.21, "static_dielectric_constant": 8.38, "mean_born_charges_e": {"Al": 2.77, "N": -2.21, "O": -1.93, "Si": 3.08}}, "run_times": ["r²SCAN+rVV10 relaxation, perturbation theory with a field and Allen–Feldman sums in our DFT code (99 atoms): 383 s on 16 vCPUs (AMD EPYC)."]}